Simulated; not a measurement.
{"formula": "La2SnO5", "space_group": "Pnma", "property": "spin–orbit splittings at the band edges", "method": {"name": "r²SCAN with spin–orbit coupling", "program": "dft", "known_error": "In our tests on 11 semiconductors with no atom heavier than tellurium, r²SCAN's split-off energies were typically 5% under the measured ones (in Carrier and Wei, arXiv:cond-mat/0403409), while its gaps are usually too narrow, and its spin splittings have had only one test against measurement (Sakano et al., arXiv:1205.3005)."}, "notes": ["The bands, and so the gap, were made self-consistent with spin–orbit coupling, with no atom moved.", "The crystal has an inversion, which with time reversal keeps every level twofold, so no band's spins are split.", "Coordinates of k are in the reciprocal axes of the conventional cell.", "The remaining notes are on the crystal's structure and ground state.", "The gap in r²SCAN is typically 20 to 30% too narrow, by our tests."], "values": {"r²SCAN_gap_without_the_coupling_eV": 3.48, "r²SCAN_gap_with_the_coupling_eV": 3.48, "valence_top_at": "near k = (0.42, 0.08, 0)", "conduction_bottom_at": "Γ", "valence_spin_splitting_meV": 0, "valence_spin_splitting_coefficient_α_eV_Å": 0, "conduction_spin_splitting_meV": 0, "conduction_spin_splitting_coefficient_α_eV_Å": 0}, "structure": {"cell": {"a": 7.729, "b": 3.896, "c": 16.436}, "sites": [["La", "4c", 0.1204, 0.25, 0.0824], ["La", "4c", 0.1321, 0.25, 0.7445], ["Sn", "4c", 0.1185, 0.25, 0.4286], ["O", "4c", 0.2828, 0.25, 0.3295], ["O", "4c", 0.3448, 0.25, 0.4959], ["O", "4c", 0.3914, 0.25, 0.6719], ["O", "4c", 0.4137, 0.25, 0.9662], ["O", "4c", 0.4122, 0.25, 0.15]], "relaxed_in": "r²SCAN", "starting_structure": "a calculated one from the Alexandria database"}, "ground_state": {"method": "r²SCAN", "program": "dft", "energy_above_hull_meV_per_atom": 54, "magnetic_order": "none"}, "notes_on_the_results": {"notes": ["Without the coupling, neither edge is a threefold level that lies clear of the other bands, so no split-off energy is given."]}, "run_times": {"this_property": ["r²SCAN+SOC single point with band energies (32 atoms, 20 k-points, with a search for the band edges over many further k-points): 42 s on 16 vCPUs (AMD EPYC)."]}}